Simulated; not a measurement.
{"formula": "CsAuCl3", "space_group": "I4/mmm", "property": "band gap", "method": {"name": "HSE06, without phonons or spin–orbit coupling, but for the values that name the coupling", "program": "dft", "known_error": "In our one test on a compound with trivalent Cu, Ag or Au, the mixed-valent AgO, HSE06's gap was a few tenths of an eV narrower than the measured one, though it often overstates other metals' gaps between d levels."}, "notes": ["HSE06's band edges were sought on its k-mesh, at points where the ground state's bands lie at or near their edges, and where its own levels pointed to a narrower gap. So a place that symmetry doesn't fix is usually taken from those bands, and is only rough.", "The change that spin–orbit coupling makes to the gap is from HSE06 made self-consistent with it.", "Coordinates of k are in the reciprocal axes of the conventional cell."], "values": {"band_gap_eV": 0.98, "gap_type": "indirect", "valence_top_at": "near k = (0.4, 0, 0)", "conduction_bottom_at": "near k = (0.5, 0, 0)", "least_direct_gap_eV": 1.03, "least_direct_gap_at": "near k = (0.47, 0, 0)", "band_gap_with_spin_orbit_eV": 0.96, "least_direct_gap_with_spin_orbit_eV": 1.0}, "structure": {"cell": {"a": 7.342, "c": 10.799}, "sites": [["Cs", "4d", 0, 0.5, 0.25], ["Au", "2a", 0, 0, 0], ["Au", "2b", 0, 0, 0.5], ["Cl", "4e", 0, 0, 0.2143], ["Cl", "8h", 0.2744, 0.2744, 0]], "relaxed_in": "r²SCAN+rVV10", "starting_structure": "a measured one from the Crystallography Open Database"}, "ground_state": {"method": "r²SCAN+rVV10", "program": "dft", "energy_above_hull_meV_per_atom": 0, "band_gap_eV": 0.55, "band_gap_with_spin_orbit_eV": 0.53, "magnetic_order": "none"}, "notes_on_the_results": {"notes": ["At their nearest, the two edges' k-points lie 0.09 Å⁻¹ apart.", "In hindsight, the test on AgO probably shows no error of HSE06's."]}, "run_times": {"this_property": ["HSE06 single point with band energies, 2 runs (10 atoms): 14 s (16 k-points, bands at 2 k-points) and 34 s (75 k-points, bands at 3 k-points) on 16 vCPUs.", "HSE06+SOC single point with band energies (10 atoms, 16 k-points, bands at 2 k-points): 77 s on 16 vCPUs (AMD EPYC).", "Together these used 33 vCPU-minutes."]}}